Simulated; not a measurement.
{"formula": "HfTiMnRu", "space_group": "F-43m", "property": "Bader charges", "method": {"name": "r²SCAN, with Bader's analysis of the density", "program": "our DFT code", "known_error": "In our tests on over 100 crystals, our DFT code's and VASP's mean charges of an element differed by 0.01 e in the median, and by about 0.3 e at most, in perchlorates, where our DFT code's match a calculation with all the electrons."}, "notes": ["A Bader charge is not an oxidation state: in a salt it's usually smaller, and in an alloy it also counts how the atoms share the space.", "Our own script averages the atoms' charges, and gives any maximum of the density on a bond between two like atoms of a non-metal or metalloid to those atoms.", "Electrons between the atoms, as in an electride, count as an atom's unless the density has a maximum there.", "The values leave out spin–orbit coupling.", "The remaining notes are on the crystal's structure and ground state.", "r²SCAN can give a metal moments that are too large, or that the real one lacks, and can choose the wrong order."], "structure": {"cell": {"a": 6.25}, "sites": [["Hf", "4a", 0, 0, 0], ["Ti", "4b", 0.5, 0.5, 0.5], ["Mn", "4c", 0.25, 0.25, 0.25], ["Ru", "4d", 0.75, 0.75, 0.75]], "relaxed_in": "r²SCAN", "starting_structure": "a calculated one from the Alexandria database"}, "values": {"mean_charges_e": {"Hf": 1.33, "Ti": 1.31, "Mn": -0.72, "Ru": -1.91}, "mean_basin_volumes_Å3": {"Hf": 13.3, "Ti": 10.0, "Mn": 15.8, "Ru": 21.9}}, "ground_state": {"method": "r²SCAN", "program": "our DFT code", "energy_above_hull_meV_per_atom": 110, "magnetic_order": "ferrimagnetic"}, "run_times": {"this_property": ["Our DFT code, r²SCAN single point with Bader charges (4 atoms, 15×15×15 k-mesh, spin-polarised): 1.8 min on 4 vCPUs (Intel Xeon)."]}}